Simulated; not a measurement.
{"formula": "Cu3CdTi4O12", "space_group": "Im-3", "property": "relaxed structure and ground state", "method": {"name": "r²SCAN+rVV10", "program": "dft", "in_general": "The crystal is relaxed with density functional theory in a plane-wave PAW code, using r²SCAN+rVV10, with spin. That is r²SCAN, a meta-GGA functional, with the nonlocal rVV10 term for dispersion forces. DFT starts from a learned potential's guess (PET-MAD or PET-OMat) where that lies near the starting structure, and from the starting structure too where the guess goes far. A few collinear magnetic orders are tried wherever a moment survives, and the relaxation keeps the starting symmetry unless such an order lowers it. All this is at 0 K, for perfectly ordered crystals, without zero-point energy, spin–orbit coupling or a Hubbard U."}, "structure": {"cell": {"a": 7.367}, "sites": [["Cu", "6b", 0, 0.5, 0.5], ["Cd", "2a", 0, 0, 0], ["Ti", "8c", 0.25, 0.25, 0.25], ["O", "24g", 0, 0.1781, 0.3047]], "relaxed_in": "r²SCAN+rVV10", "starting_structure": "a measured one from the Crystallography Open Database", "before_relaxation": {"space_group": "Im-3", "cell": {"a": 7.39}, "sites": [["Cu", "6b", 0, 0.5, 0.5], ["Cd", "2a", 0, 0, 0], ["Ti", "8c", 0.25, 0.25, 0.25], ["O", "24g", 0, 0.173, 0.306]]}}, "values": {"volume_Å3_per_atom": 9.99, "density_g_per_cm3": 5.7, "formation_energy_eV_per_atom": -2.392, "cohesive_energy_eV_per_atom": 5.77, "band_gap_eV": 1.22, "least_direct_gap_eV": 1.32, "magnetic_order": "antiferromagnetic", "net_spin_moment_μB_per_formula_unit": 0.0, "largest_atomic_spin_moment_μB": 0.64}, "measured": ["Measured at an unlisted temperature: a = 7.390 Å (Izvestiya Akademii Nauk SSSR, Neorganicheskie Materialy 27, 1991, 1991; COD 1536897). The relaxed volume is 0.9% smaller. In the measured cell, the relaxed fractional coordinates put every atom within 0.04 Å of its measured place."], "notes_on_the_results": {"notes": ["Relaxed Cu₃CdTi₄O₁₂: space group Im-3, 20 atoms in the primitive cell, 9.99 Å³ per atom, 5.70 g/cm³", "Neighbours: Cu has 8 O (4 at 1.95 and 4 at 2.77 Å) [CuO₄ square, angles 85 to 95°; 4 more O at 3.27 Å]. Cd has 12 O at 2.60 Å [CdO₁₂ icosahedron]. Ti has 6 O at 1.96 Å [TiO₆ octahedron]. O has 2 Cu at 1.95 and 2.77 Å, 2 Ti at 1.96 Å and 1 Cd at 2.60 Å. The shortest Cu–Ti distance is 3.19 Å, Cd–Ti 3.19 Å, Cu–Cu 3.68 Å, Cu–Cd 3.68 Å and Ti–Ti 3.68 Å.", "Formation energy: −2.392 eV per atom, from fcc Cu (space group Fm-3m), hcp Cd (space group P6_3/mmc), ω-Ti (space group P6/mmm, lower in r²SCAN+rVV10 than its usual form) and O₂ molecules.", "Magnetism: antiferromagnetic, with no net moment. Spins are opposed in all of the Cu–Cu pairs at 3.68 Å and in none at 5.21 Å. The spins form alternating (111) layers, 2.1 Å apart. The moments within atomic spheres, whose radii are about 0.4 of each atom's shortest bond and so grow with it, are Cu ±0.64, O ±0.07 μB.", "This is the lowest state found from five collinear starts. On the structure relaxed from parallel spins, rougher runs with fewer k-points give the states these energies in meV per Cu, by the share of Cu–Cu pairs that are opposed: this order (all at 3.68 Å), −7.0; 1/3 at 3.68 Å, −5.0; parallel, 0; 2/3 at 3.68 Å, +3.9. With the full k-points, and relaxed only where that promised a gain, this state lies 7.0 meV per Cu below parallel spins. This order promised next to none, so its structure is the one to which the parallel start relaxed. The list leaves out the state without moments, which lies at +321.", "Band gap (r²SCAN+rVV10): 1.22 eV, indirect. The least direct gap is 1.32 eV. That is in the zone of the magnetic cell, which is twice as large as the crystal's primitive cell and folds its bands."]}, "run_times": {"this_calculation": ["r²SCAN+rVV10 single point, 4 runs (20 atoms, 4×4×4 k-mesh): from 8 s (light settings) to 22 s (spin-polarised, light settings) on 4 vCPUs (Intel Xeon), summing to 56 s.", "r²SCAN+rVV10 single point, 4 runs (spin-polarised): from 6 s (20 atoms, 6×6×6 k-mesh) to 23 s (40 atoms, 108 k-points) on 16 vCPUs, summing to 52 s.", "r²SCAN+rVV10 relaxation (20 atoms, 5×5×5 k-mesh, spin-polarised, 4 steps): 7 s on 16 vCPUs (AMD EPYC).", "r²SCAN+rVV10 single point with band energies, 2 runs (40 atoms, 108 k-points, spin-polarised): 15 s (bands at 17 k-points) and 33 s (bands at 10 k-points) on 16 vCPUs (AMD EPYC).", "Together these used 32 vCPU-minutes."]}}